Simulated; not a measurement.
{"formula": "Ca3Pd7P2", "space_group": "Cmmm", "property": "plasma frequency and Fermi velocity", "method": {"name": "r²SCAN", "program": "The DFT code and BoltzTraP2 26.3.1", "known_error": "In our tests on 28 metals, its plasma frequencies missed the measured ones by 13% in the median and were mostly too high, most of all in the magnets Fe and FeSn, at 1.7 and 2.6 times the measured."}, "notes": ["BoltzTraP2 interpolated the bands from 8547 irreducible k-points. The sums over the Fermi surface are at 300 K, without spin–orbit coupling. The plasma frequency is Drude's, unscreened. All electrons are taken to have one mean free path λ, which isn't calculated. Correlations that make electrons heavier are left out."], "structure": {"cell": {"a": 4.105, "b": 25.729, "c": 4.075}, "sites": [["Ca", "2a", 0, 0, 0], ["Ca", "4i", 0, 0.18, 0], ["Pd", "2c", 0.5, 0, 0.5], ["Pd", "4i", 0, 0.4173, 0], ["Pd", "4j", 0, 0.0826, 0.5], ["Pd", "4j", 0, 0.2825, 0.5], ["P", "4j", 0, 0.3717, 0.5]], "relaxed_in": "r²SCAN", "starting_structure": "a calculated one from the Alexandria database"}, "values": {"plasma_frequency_eV": 3.63, "rms_fermi_velocity_1e5_m_per_s": 4.08, "resistivity_times_mean_free_path_1e-16_ohm_m2": 17.1, "lowest_plasma_frequency_eV": 3.54, "highest_plasma_frequency_eV": 3.76, "resistivity_times_mean_free_path_along_best_axis_1e-16_ohm_m2": 15.8, "resistivity_times_mean_free_path_along_worst_axis_1e-16_ohm_m2": 19.3}, "ground_state": {"method": "r²SCAN", "program": "dft", "energy_above_hull_meV_per_atom": 50, "magnetic_order": "none"}, "notes_on_the_results": {"notes": ["The plasma frequency is 3.76 eV along b, 3.56 along a and 3.54 along c, with a root mean square of 3.63. On their own k-mesh, these sums have 0.54 states per eV and atom at the Fermi level.", "The resistivity times λ is 15.8 × 10⁻¹⁶ Ω m² along c, 16.8 along a and 19.3 along b, with a harmonic mean of 17.1."]}, "run_times": {"this_property": ["r²SCAN single point with band energies, 23 runs (12 atoms, 196 k-points): from 8 s (bands at 80 k-points) to 82 s (bands at 587 k-points) on 16 vCPUs, summing to 15 min.", "BoltzTraP2, band interpolation and Boltzmann transport, 5 runs (12 atoms): from 5 s (6 bands, 189 irreducible k-points) to 64 s (7 bands, 3,105 irreducible k-points) on 4 vCPUs, summing to 91 s.", "BoltzTraP2, band interpolation and Boltzmann transport (12 atoms, 7 bands, 8,547 irreducible k-points): 5.3 min on 32 vCPUs (AMD EPYC).", "Together these used 6.9 vCPU-hours."]}}